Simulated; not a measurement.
{"formula": "Zr2SeS3", "space_group": "Pmn2_1", "property": "band gap", "method": {"name": "HSE06, without phonons or spin–orbit coupling, but for the values that name the coupling", "program": "dft", "known_error": "In our tests on 150 semiconductors to which it gave 1 to 4 eV, HSE06 missed the measured gap by 0.3 eV on average, and was up to about 1 eV too narrow in ionic ones."}, "notes": ["In our tests on 16 gaps under 4 eV, HSE06 with the coupling was 0.2 eV narrower than measured on average, and it can be 1 eV narrower in an ionic crystal.", "Coordinates of k are in the reciprocal axes of the conventional cell."], "structure": {"cell": {"a": 3.703, "b": 6.414, "c": 12.077}, "sites": [["Zr", "2a", 0, 0.0809, 0], ["Zr", "2a", 0, 0.4149, 0.4979], ["Se", "2a", 0, 0.7504, 0.3647], ["S", "2a", 0, 0.0827, 0.6166], ["S", "2a", 0, 0.4153, 0.1155], ["S", "2a", 0, 0.7496, 0.8797]], "relaxed_in": "r²SCAN+rVV10", "starting_structure": "a calculated one from the Open Quantum Materials Database"}, "values": {"band_gap_eV": 1.53, "gap_type": "indirect", "valence_top_at": "Γ", "conduction_bottom_at": "zone-boundary point k = (0.5, 0.5, 0)", "least_direct_gap_eV": 1.58, "least_direct_gap_at": "Γ", "band_gap_with_spin_orbit_eV": 1.46}, "ground_state": {"method": "r²SCAN+rVV10", "program": "dft", "energy_above_hull_meV_per_atom": 6, "band_gap_eV": 1.09, "magnetic_order": "none"}, "notes_on_the_results": {"notes": ["The gap with spin–orbit coupling is HSE06's, less the 0.07 eV that the coupling takes from the gap in r²SCAN on this structure."]}, "run_times": {"this_property": ["HSE06 single point (12 atoms, 64 k-points): 23 s on 16 vCPUs (AMD EPYC).", "r²SCAN single point, 2 runs (12 atoms): 10 s (30 k-points) and 23 s (150 k-points) on 4 vCPUs (AMD EPYC).", "r²SCAN single point with band energies (12 atoms, 30 k-points, bands at 66 k-points): 11 s on 16 vCPUs (AMD EPYC).", "r²SCAN single point with band energies (12 atoms, 30 k-points, bands at 14 k-points): 15 s on 4 vCPUs (AMD EPYC).", "r²SCAN+SOC single point with band energies (12 atoms, 30 k-points, with a search for the band edges over many further k-points): 46 s on 16 vCPUs (AMD EPYC).", "Together these used 25 vCPU-minutes.", "Of these, the runs added for a study of the band edges with spin–orbit coupling (methods run: r²SCAN, r²SCAN+SOC) used 18 vCPU-minutes.", "A calculation may also rest on runs that weren't added for it."]}}